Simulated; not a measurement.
{"formula": "Cs3FeO4", "space_group": "Imm2", "property": "magnetic ground state among collinear orders", "method": {"name": "r²SCAN+U (U = 2.5 eV on Fe)", "program": "dft", "known_error": "On oxides and halides with a U in our tests, it told rightly whether a magnet has a net moment or is an antiferromagnet in 158 of 184, missed measured ordered moments by 0.3 μB on average, and gave an order to 10 of 11 that really have none. Its competing phases and elements may have used any of our builds. Put on one zero, their energies agreed within 0.13 meV per atom in nine of ten, but about one magnetic run in fifty ended in another state."}, "notes": ["The moments are spins alone, and a site's is that within a sphere whose radius is about 0.4 of its atom's shortest bond.", "A label such as O2 counts that element's sites, in the structure's order.", "In our tests on oxides, the gap in r²SCAN with a U missed measured ones by 0.5 eV on average, and was about as often too wide as too narrow."], "caution": "Some of these results are doubtful; see the notes after them.", "structure": {"cell": {"a": 6.238, "b": 9.119, "c": 6.564}, "sites": [["Cs", "2a", 0, 0, 0], ["Cs", "4d", 0, 0.242, 0.4826], ["Fe", "2b", 0, 0.5, 0.026], ["O", "4c", 0.2795, 0, 0.6772], ["O", "4d", 0, 0.3299, 0.9056]], "relaxed_in": "r²SCAN+U (U = 2.5 eV on Fe)", "starting_structure": "a calculated one from the Open Quantum Materials Database"}, "values": {"magnetic_order": "antiferromagnetic", "kind_of_order_is_decided_in_this_method": true, "net_moment_μB_per_formula_unit": 0.0, "site_moments_μB": {"Fe": [2.31, -2.31], "O2": [0.11, -0.11]}, "list_of_orders": [{"order": "the ground state's order (spins opposed in all of the Fe–Fe pairs at 6.24 Å, half at 6.43 Å and none at 6.56 Å)", "energy_meV_per_magnetic_atom": -1.1}, {"order": "spins opposed in none of the Fe–Fe pairs at 6.24 Å, half at 6.43 Å and all at 6.56 Å", "energy_meV_per_magnetic_atom": -0.7}, {"order": "spins opposed in all of the Fe–Fe pairs at 6.24 Å, half at 6.43 Å and all at 6.56 Å", "energy_meV_per_magnetic_atom": -0.4}, {"order": "parallel spins", "energy_meV_per_magnetic_atom": 0}]}, "ground_state": {"method": "r²SCAN+U", "program": "dft", "energy_above_hull_meV_per_atom": 37}, "notes_on_the_results": {"notes": ["By their coarse meshes of k-points, the list's energies can be several meV off.", "The crystal lies 37 meV per atom above another structure of this formula, one built by analogy with a form of Cs₃NbO₄, in space group P2_1/c.", "Spins are opposed in all of the Fe–Fe pairs at 6.24 Å and in half at 6.43 Å. The spins form alternating (110) layers, 5.1 Å apart. With its spins parallel, the net moment is 3.00 μB per formula unit, which counts the spin outside the spheres too.", "This is the lowest state found from ten collinear starts. The list's distances and energies, per Fe, are from rougher runs with fewer k-points, on the structure relaxed from parallel spins. With the full k-points, and relaxed only where that promised a gain, this state lies 1.1 meV per Fe below parallel spins. Relaxing this order promised next to no gain, so its structure is the one to which the parallel start relaxed. The list leaves out further states, from +0.2 up.", "The electrons with a U may settle in several states, and this is the lowest that a search found in this cell."]}}